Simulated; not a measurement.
{"formula": "YAg2SnSe4", "space_group": "P2/m", "property": "Bader charges", "method": {"name": "r²SCAN, with Bader's analysis of the density", "program": "our DFT code", "known_error": "In our tests on over 100 crystals, our DFT code's and VASP's mean charges of an element differed by 0.01 e in the median, and by about 0.3 e at most, in perchlorates, where our DFT code's match a calculation with all the electrons."}, "notes": ["Sites are numbered by element in the order of the structure's list, and are given only where an element's atoms differ by 0.05 e or more.", "A Bader charge is not an oxidation state: in a salt it's usually smaller, and in an alloy it also counts how the atoms share the space.", "Our own script averages the atoms' charges, and gives any maximum of the density on a bond between two like atoms of a non-metal or metalloid to those atoms.", "Electrons between the atoms, as in an electride, count as an atom's unless the density has a maximum there.", "The values leave out spin–orbit coupling."], "structure": {"cell": {"a": 6.904, "b": 4.091, "c": 7.141, "beta": 110.16}, "sites": [["Ag", "1a", 0, 0, 0], ["Ag", "1f", 0, 0.5, 0.5], ["Y", "1e", 0.5, 0.5, 0], ["Sn", "1g", 0.5, 0, 0.5], ["Se", "2m", 0.2529, 0, 0.7489], ["Se", "2n", 0.2465, 0.5, 0.248]], "relaxed_in": "r²SCAN", "starting_structure": "a calculated one from the Alexandria database"}, "values": {"mean_charges_e": {"Ag": 0.42, "Y": 1.96, "Sn": 1.09, "Se": -0.97}, "charges_of_unlike_sites_e": {"Se1": -1.05, "Se2": -0.89}, "mean_basin_volumes_Å3": {"Ag": 19.6, "Y": 15.2, "Sn": 20.4, "Se": 28.6}}, "ground_state": {"method": "r²SCAN", "program": "our DFT code", "energy_above_hull_meV_per_atom": 34, "magnetic_order": "none"}, "run_times": {"this_property": ["Our DFT code, r²SCAN single point with Bader charges (8 atoms, 432 k-points): 14 s on 16 vCPUs (AMD EPYC)."]}}